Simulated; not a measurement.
{"defect": "a vacancy of N", "place": "in the electrode's outer plane at interface 1", "stack": "amorphous HfO₂ between TaN(001) electrodes", "series": ["The electrode's outermost N site at interface 1, in a stack of amorphous HfO₂ between TaN(001) electrodes, by what takes it", "A vacancy of N, in a stack of amorphous HfO₂ between TaN(001) electrodes, by its depth"], "model": "The clean cell has 301 atoms and an area of 126 Å², with sides of 11.2 and 11.2 Å. It repeats the electrode and the oxide with no vacuum, so it's a shorted capacitor with two interfaces, whose outer planes of metal are 18.6 Å apart. The electrode is 5 atomic planes of stoichiometric rock-salt TaN(001). It has r²SCAN's lattice. The oxide has its exact formula, with no further oxygen for the electrode. So thin a glass lies partly in layers along the electrodes. The learned potential PET-MAD melted the oxide and cooled it over 19 ps to its bulk's density, with springs that kept the electrode whole and the layers from mixing. r²SCAN took the lowest of 3 such stacks, moved oxygen between its faces and its middle to let out a frozen charge, tried 28 local disturbances on it (none of the last round lowered it by over 0.06 eV), and relaxed its atoms and period. It is one model, and a real interface has many structures. A barrier comes from a straight line through the oxide's inner potentials, extended towards the metal, though in a glass they can bend. ", "method": "Plane-wave PAW DFT, with waves that fade out about a cutoff of 510 eV and end at 561, a shifted 2×2×1 k-mesh and 0.2 eV of Gaussian smearing, extrapolated to none. The meta-GGA r²SCAN relaxed all the atoms. The screened hybrid HSE06, the meta-GGA LAK and the GGA PBEsol are single points on its structures. Each functional's last run had a search for lower electronic states, and a free spin unless a note says otherwise. A hybrid gives the oxide the widest gap of these, and is the least suited to the metal. The learned potential PET-MAD relaxed 16 starts at this site. r²SCAN relaxed 1 of the resulting forms. Before r²SCAN's lowest form was chosen, another learned potential relaxed 64 distortions of the best so far, which gave no new form to try. The lattice is the clean stack's. Every formation energy includes r²SCAN's step to a 4×4×1 mesh, which is +0.10 eV. The oxide's band edges are its bulk's in the same functional, lined up by the potential at its inner atoms. A glass's lie in the tails of its bands. The cell is neutral, so any charge on the defect comes from the electrodes, whose Fermi level sets it. Every value is for this cell's 8.0 × 10¹³ defects per cm², with no correction to a lone defect. Inside the oxide that density favours smaller charges, lowers a positive defect's levels and raises a negative one's. No value has vibrations or temperature.", "known_errors": "Against 10 measured barriers for electrons, in stacks with stoichiometric interfaces, HSE06 was 1.34 eV off on average (42% of their size), mostly too low. That failed our check, as it did no better between like cases than predicting no change. Against 8 measured barriers for electrons, in stacks with oxidised interfaces, HSE06 was 0.80 eV off on average (25% of their size), mostly too low. That failed our check, as it did no better between like cases than predicting no change. A defect's shift of the barrier had the measured sign in 9 of 9 cases in HSE06, as a median over sites, though 7 of those medians were under 0.1 eV. No formation energy or size of a shift was checked. Where this model's barriers differ from a real gate's, a defect inside the oxide can take another charge there, and its energy differs by about its charge times that. In r²SCAN, doubling the cell's area (at one k-point) lowered the formation energies of charged defects inside the oxide by 0.07 to 0.21 eV in HfO₂ (four cases, averaging 3.5% of their mean size) and by 0.4 to 0.5 eV in SiO₂ (three, 23%). It moved two in amorphous Al₂O₃ by −0.1 and +0.7 eV, the second of which had rebuilt the small cell's glass, and two at an interface by up to 0.06 eV. A harder search, from other random starts, agreed within 0.02 eV in 22 of 23 sampled cases, and lowered one O vacancy in a glass by 1.4 eV (23%). Both used only PET-MAD. Further starts from another learned potential lowered 5 of 50 cases by over 0.1 eV, by a median of 0.4 eV (19%) and up to 4.8, and the method says whether this case had those. No search annealed, so a lower form can still be missed, above all in a glass.", "conventions": "A formation energy exchanges atoms with N₂ molecules. Edges and peaks count from the Fermi level, and the near atoms' places from the defect, with z rising through the oxide from interface 1 to 2. The barrier runs from the Fermi level to the oxide's conduction edge. The bands' shift fades towards a far electrode because the two are shorted. The barrier's shift follows that of the bands back to the nearer interface, and a positive one raises the electrode's effective work function.", "the_site_in_the_clean_stack_in_r²SCAN": [{"atom": "N122", "bonds_angstrom": ["Hf 2.23", "Ta 2.23", "Ta 2.26", "Ta 2.27", "Ta 2.29", "Ta 2.30"], "bader_charge": -1.84}], "formation_energy_eV": {"HSE06": 1.97, "LAK": 1.91, "r²SCAN": 2.35, "PBEsol": 2.64}, "shift_of_that_barrier_eV": {"HSE06": -0.19, "LAK": -0.15, "r²SCAN": -0.13, "PBEsol": -0.09}, "agreement_of_the_functionals": {"formation_energy": "the same sign in all, with a spread of 0.73 eV, or 33% of its mean size", "shift_of_the_barrier": "the same sign in all, with a spread of 0.10 eV, or 71% of its mean size"}, "relaxed_structure": {"r²SCAN": {"bonds_angstrom": {"Hf167": {"O231": 2.18, "O193": 2.18, "O220": 2.19, "O261": 2.31, "O163": 2.4, "O270": 2.82}, "Ta102": {"N92": 2.19, "N99": 2.19, "N82": 2.23, "N91": 2.24, "N70": 2.39}, "Ta129": {"O220": 2.12, "N121": 2.17, "N111": 2.22, "N99": 2.24, "N127": 2.37}, "Ta125": {"N91": 2.17, "N114": 2.19, "N121": 2.25, "O193": 2.26, "N113": 2.33}, "Ta126": {"O261": 2.12, "N114": 2.18, "N106": 2.19, "N92": 2.2, "N115": 2.33}, "Ta116": {"O231": 2.14, "N111": 2.18, "N82": 2.24, "N106": 2.3, "N112": 2.38}}, "distances_across_the_vacancy_angstrom": {"Ta102–Ta116": {"now": 2.89, "clean": 2.82}, "Ta102–Ta129": {"now": 2.88, "clean": 2.84}, "Ta102–Ta126": {"now": 2.89, "clean": 3.05}, "Ta129–Ta116": {"now": 2.91, "clean": 3.11}, "Ta102–Ta125": {"now": 2.95, "clean": 3.12}, "Ta129–Ta125": {"now": 2.92, "clean": 3.13}}, "largest_move_of_a_host_atom_angstrom": {"within 5 Å": 0.44, "beyond": 0.18}, "near_atoms_angstrom": {"Hf167": [-0.02, -0.13, 1.82], "Ta126": [-0.42, 1.95, -0.24], "Ta125": [1.98, 0.37, -0.25], "Ta129": [0.35, -2.06, -0.28], "Ta116": [-2.09, -0.48, -0.25], "Ta102": [-0.1, -0.06, -2.3], "O261": [-0.55, 2.12, 1.87], "O231": [-2.19, -0.35, 1.88], "O193": [2.13, 0.15, 1.99], "O220": [0.58, -2.24, 1.82], "N114": [1.68, 2.53, -0.27], "N121": [2.51, -1.82, -0.33], "N106": [-2.58, 1.75, 0.04], "N111": [-1.8, -2.63, -0.27], "N91": [2.08, 0.47, -2.42], "N92": [-0.64, 2.06, -2.43], "N99": [0.42, -2.18, -2.51], "N82": [-2.26, -0.61, -2.49], "O163": [-0.66, -1.02, 3.95], "N115": [-0.88, 4.23, -0.37], "N113": [4.26, 0.82, -0.3], "O270": [0.69, 1.42, 4.06], "N127": [0.77, -4.39, -0.2], "N112": [-4.42, -0.98, -0.27], "N70": [-0.07, -0.06, -4.69]}}}, "electrons": {"HSE06": {"oxide_edges_nearest_the_defect_in_the_clean_stack_eV": {"valence": -4.27}, "bader_charges": {"Hf167": 1.91, "Ta102": 1.46, "Ta129": 1.57, "Ta125": 1.53, "Ta126": 1.62, "Ta116": 1.47}, "their_changes_from_the_clean_stack": {"Hf167": -0.36, "Ta102": -0.42, "Ta129": -0.43, "Ta125": -0.5, "Ta126": -0.63, "Ta116": -0.41}, "spin_on_the_near_atoms_muB": 0.0, "shift_of_the_oxide's_bands_eV_by_distance_from_that_interface": {"4 Å": -0.13, "7 Å": -0.13, "9 Å": -0.11, "12 Å": -0.09, "15 Å": -0.05}}, "LAK": {"oxide_edges_nearest_the_defect_in_the_clean_stack_eV": {"valence": -3.64}, "bader_charges": {"Hf167": 1.93, "Ta102": 1.5, "Ta129": 1.6, "Ta125": 1.57, "Ta126": 1.66, "Ta116": 1.52}, "their_changes_from_the_clean_stack": {"Hf167": -0.33, "Ta102": -0.43, "Ta129": -0.46, "Ta125": -0.52, "Ta126": -0.66, "Ta116": -0.43}, "spin_on_the_near_atoms_muB": 0.0, "shift_of_the_oxide's_bands_eV_by_distance_from_that_interface": {"4 Å": -0.1, "7 Å": -0.1, "9 Å": -0.09, "12 Å": -0.07, "15 Å": -0.04}}, "r²SCAN": {"oxide_edges_nearest_the_defect_in_the_clean_stack_eV": {"valence": -3.52}, "bader_charges": {"Hf167": 1.87, "Ta102": 1.45, "Ta129": 1.55, "Ta125": 1.52, "Ta126": 1.6, "Ta116": 1.46}, "their_changes_from_the_clean_stack": {"Hf167": -0.37, "Ta102": -0.4, "Ta129": -0.42, "Ta125": -0.48, "Ta126": -0.61, "Ta116": -0.4}, "spin_on_the_near_atoms_muB": 0.0, "shift_of_the_oxide's_bands_eV_by_distance_from_that_interface": {"4 Å": -0.08, "7 Å": -0.09, "9 Å": -0.08, "12 Å": -0.06, "15 Å": -0.04}}, "PBEsol": {"oxide_edges_nearest_the_defect_in_the_clean_stack_eV": {"valence": -3.16}, "bader_charges": {"Hf167": 1.77, "Ta102": 1.38, "Ta129": 1.48, "Ta125": 1.45, "Ta126": 1.52, "Ta116": 1.39}, "their_changes_from_the_clean_stack": {"Hf167": -0.39, "Ta102": -0.37, "Ta129": -0.39, "Ta125": -0.44, "Ta126": -0.55, "Ta116": -0.38}, "spin_on_the_near_atoms_muB": 0.0, "shift_of_the_oxide's_bands_eV_by_distance_from_that_interface": {"4 Å": -0.05, "7 Å": -0.06, "9 Å": -0.05, "12 Å": -0.04, "15 Å": -0.02}}}, "run_times": ["search of the defect's forms with the learned potential PET-MAD (300 atoms): 151 s on 16 vCPUs (Intel Xeon).", "relaxation with r²SCAN, 2 runs (300 to 301 atoms): 140 to 1,297 s each on 32 vCPUs (AMD EPYC).", "single point with r²SCAN, 4 runs (300 to 301 atoms): 437 to 1,544 s each on 32 vCPUs (AMD EPYC).", "relaxations with a learned potential, and not DFT (300 atoms): 18 s on one shared H100.", "single point with HSE06, 2 runs (300 to 301 atoms): 314 s each on one H200.", "single point with LAK, 2 runs (300 to 301 atoms): 1,322 to 1,685 s each on 32 vCPUs (AMD EPYC, Intel Xeon).", "single point with PBEsol, 2 runs (300 to 301 atoms): 747 to 932 s each on 32 vCPUs (AMD EPYC)."]}